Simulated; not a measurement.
{"formula": "Sr2AgRuO6", "space_group": "R3", "property": "Bader charges", "method": {"name": "r²SCAN, with Bader's analysis of the density", "program": "our DFT code", "known_error": "In our tests on over 100 crystals, our DFT code's and VASP's mean charges of an element differed by 0.01 e in the median, and by about 0.3 e at most, in perchlorates, where our DFT code's match a calculation with all the electrons."}, "notes": ["A Bader charge is not an oxidation state: in a salt it's usually smaller, and in an alloy it also counts how the atoms share the space.", "Our own script averages the atoms' charges, and gives any maximum of the density on a bond between two like atoms of a non-metal or metalloid to those atoms.", "The remaining notes are on the crystal's structure and ground state.", "r²SCAN can choose the wrong magnetic order, or give one to a crystal that really has none."], "caution": "The crystal's structure or ground state is in some doubt; see the notes after the results.", "structure": {"cell": {"a": 5.796, "c": 13.63}, "sites": [["Ag", "3a", 0, 0, 0], ["Sr", "3a", 0, 0, 0.2524], ["Sr", "3a", 0, 0, 0.7505], ["Ru", "3a", 0, 0, 0.5062], ["O", "9b", 0.0428, 0.6025, 0.2634], ["O", "9b", 0.1087, 0.353, 0.1032]], "relaxed_in": "r²SCAN", "starting_structure": "a calculated one from the Alexandria database"}, "values": {"mean_charges_e": {"Ag": 1.05, "Sr": 1.64, "Ru": 2.18, "O": -1.08}, "mean_basin_volumes_Å3": {"Ag": 14.0, "Sr": 16.2, "Ru": 9.4, "O": 12.7}}, "ground_state": {"method": "r²SCAN", "program": "our DFT code", "energy_above_hull_meV_per_atom": 71, "magnetic_order": "ferrimagnetic"}, "notes_on_the_results": {"notes": ["The remaining notes are on the crystal's structure and ground state.", "Without a U, the gap in r²SCAN of a compound with moments on an open d shell can be several times too narrow.", "The ground state leaves out spin–orbit coupling, which is strong on Ru, and can change or remove the moments, and with them the order and any gap."]}, "run_times": {"this_property": ["Our DFT code, r²SCAN single point with Bader charges (10 atoms, 7×7×7 k-mesh, spin-polarised): 21 s on 16 vCPUs (AMD EPYC)."]}}